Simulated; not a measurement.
{"formula": "HfCo2RuB", "space_group": "P4/mmm", "property": "relaxed structure and formation energy", "method": {"name": "r²SCAN", "program": "dft", "known_error": "On magnetic metals in our tests, it missed measured formation enthalpies by 0.08 eV per atom and volumes by 2% on average. Its competing phases and elements may have used any of our builds. Put on one zero, their energies agreed within 0.13 meV per atom in nine of ten, but about one magnetic run in fifty ended in another state."}, "notes": ["A learned potential took the relaxation's first steps, and DFT finished it. No distortion of lower symmetry was looked for, except any that an order of spins or orbitals brings, so the crystal may be unstable against one.", "The values with spin–orbit coupling rest on a further run, with no atom moved and the spins started along c. All the others leave it out.", "The hull is built from a list of measured and predicted phases of these elements, in the same method. Most of those were relaxed by a learned potential and then loosely by DFT, which in a few left the potential's cell as it was.", "In our tests the cohesive energies of 22 transition metals missed by 0.4 eV per atom on average, and a compound carries its elements' errors in proportion.", "The states at the Fermi level are averaged over about 0.1 eV.", "Our list of phases has no other structure of this formula, so none was compared.", "r²SCAN puts the magnetic metals Cr, Fe and Co too low in energy beside many of their compounds, so one that has been made can seem unstable, most of all where that element is among its competing phases. In our tests, the formation energies of CoSb, Co₂P, Zr₂Co, HfCo₂, FeGe, FeSi and Cr₃Si lay about 0.1 to 0.2 eV per atom above measured ones, but those of Pt's alloys with Cr or Fe (CrPt₃, FePt, FePt₃ and Fe₃Pt) lay about as far below.", "r²SCAN can give a metal moments that are too large, or that the real one lacks, and can choose the wrong order."], "caution": "Some of these results are doubtful; see the notes after them.", "structure": {"cell": {"a": 3.884, "c": 4.051}, "sites": [["Hf", "1a", 0, 0, 0], ["Co", "2e", 0, 0.5, 0.5], ["Ru", "1c", 0.5, 0.5, 0], ["B", "1d", 0.5, 0.5, 0.5]], "relaxed_in": "r²SCAN", "before_relaxation": {"source": "a calculated one from the Alexandria database", "space_group": "P4/mmm", "cell": {"a": 3.892, "c": 4.087}, "sites": [["Hf", "1a", 0, 0, 0], ["Co", "2e", 0, 0.5, 0.5], ["Ru", "1c", 0.5, 0.5, 0], ["B", "1d", 0.5, 0.5, 0.5]]}}, "values": {"formation_energy_eV_per_atom": -0.398, "energy_above_hull_meV_per_atom": 117, "cohesive_energy_eV_per_atom": 6.06, "band_gap_eV": 0.0, "states_at_fermi_level_per_eV_per_atom": 0.37, "unenhanced_sommerfeld_coefficient_mJ_per_K2_per_mol_of_atoms": 0.88, "density_g_per_cm3": 11.09, "volume_Å3_per_atom": 12.22, "magnetic_order": "antiferromagnetic", "kind_of_order_is_decided_in_this_method": false, "net_moment_μB_per_formula_unit": 0.0, "formation_energy_with_spin_orbit_eV_per_atom": -0.399, "band_gap_with_spin_orbit_eV": 0.0, "states_at_fermi_level_with_spin_orbit_per_eV_per_atom": 0.37, "dimensions_of_bonding": 3, "is_polar": false, "nearest_neighbours_Å": {"Co–B": 1.94, "Ru–B": 2.03, "Hf–Ru": 2.75}, "neighbours": {"Hf": "4 Ru at 2.75 Å and 8 Co at 2.81 Å [cuboctahedron]", "Co": "2 B at 1.94 Å (180° apart), 4 Co at 2.75 Å, 4 Hf at 2.81 Å and 4 Ru at 2.81 Å", "Ru": "2 B at 2.03 Å (180° apart), 4 Hf at 2.75 Å and 8 Co at 2.81 Å", "B": "4 Co at 1.94 Å and 2 Ru at 2.03 Å [BCo₄Ru₂ octahedron]"}, "shortest_distances_of_other_pairs_Å": {"Hf–Hf": 3.88, "Ru–Ru": 3.88}, "lowest_mixture_of_other_formulas": [{"formula": "Co", "share_of_atoms": 0.4}, {"formula": "Hf3Ru5B2", "space_group": "P4/mbm", "share_of_atoms": 0.333, "formation_energy_eV_per_atom": -0.73, "structure_is_by_analogy": true}, {"formula": "HfB2", "space_group": "P6/mmm", "share_of_atoms": 0.2, "formation_energy_eV_per_atom": -1.07, "structure_is_from": "the Materials Project"}, {"formula": "HfRu", "space_group": "Pm-3m", "share_of_atoms": 0.067, "formation_energy_eV_per_atom": -0.864, "structure_is_from": "the Materials Project"}], "energy_above_that_mixture_meV_per_atom": 117}, "notes_on_the_results": {"notes": ["The formation energy is relative to hcp Hf, ferromagnetic fcc Co (lower in r²SCAN than its usual form), hcp Ru and α-rhombohedral B.", "The magnetic order is undecided, since the lowest states are too close to rank with confidence."]}, "run_times": {"relaxation_and_ground_state": ["The learned potential PET-OMat, first guess at the structure, which DFT may not use (5 atoms): 14 s on 4 vCPUs (AMD EPYC).", "r²SCAN single point, 14 runs: from 6 s (5 atoms, 500 k-points, light settings) to 48 s (10 atoms, 726 k-points, spin-polarised) on 4 vCPUs (AMD EPYC), summing to 3.9 min.", "r²SCAN single point, 3 runs (20 atoms, spin-polarised, light settings): from 13 s (196 k-points) to 19 s (160 k-points) on 16 vCPUs (AMD EPYC), summing to 48 s.", "r²SCAN relaxation (5 atoms, 588 k-points, spin-polarised, 4 steps): 18 s on 4 vCPUs (AMD EPYC).", "r²SCAN relaxation, 2 runs (10 atoms, spin-polarised, 5 steps): 16 s (294 k-points) and 19 s (300 k-points) on 16 vCPUs (AMD EPYC).", "r²SCAN single point, 2 runs (spin-polarised, light settings): 19 s (10 atoms, 294 k-points) and 71 s (5 atoms, 500 k-points) on 4 vCPUs (AMD EPYC).", "r²SCAN single point with band energies (10 atoms, 726 k-points, bands at 186 k-points, spin-polarised): 34 s on 16 vCPUs (AMD EPYC).", "r²SCAN single point with density of states (10 atoms, 144 k-points, 1,152-point k-mesh for the density of states, spin-polarised): 13 s on 16 vCPUs (AMD EPYC).", "r²SCAN+SOC single point with density of states (10 atoms, 144 k-points, 1,152-point k-mesh for the density of states): 27 s on 16 vCPUs (AMD EPYC).", "Together these used 66 vCPU-minutes."]}}